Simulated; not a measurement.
{"material": "amorphous P₀.₇Si₀.₃O₂.₀₁N₀.₂₂ on GaN", "family": "amorphous insulators on GaN and silicon carbide", "design": {"channel": "GaN", "host": "P", "guest": "Si", "share": 0.3, "nitrogen": 0.1}, "what": "one cell of amorphous P₀.₇Si₀.₃O₂.₀₁N₀.₂₂", "formula": "N8O68P24Si10", "method": "Quenched from the melt with the learned potential PET-MAD, which also gave the vibrations, and relaxed with its cell in r²SCAN (our DFT code). The gap with vibrations is from one snapshot, so its difference from the gap at rest is noisy. A gap is at Γ. It passes over one filled level for every 20 anions, and up to as many empty ones that are spread over fewer than ten atoms. The optical permittivity is from r²SCAN in VASP.", "check_against_measurements": {"summary": "Barriers for holes were compared with 18 photoemission values from three groups, mostly of simple oxides on GaN. A change of insulator within one group's values was 0.63 eV off, against 1.03 eV for predicting no change, but among the metal oxides alone it was hardly better than predicting no change. Barriers for electrons failed the same check (1.6 eV off, no better than no change), and oxynitrides, the interface's own dipole and the other properties are unchecked.", "properties": {"barrier for holes": {"bar": "missed, with an error in a change of 0.63 eV, where 0.5 was allowed and predicting no change gives 1.03", "least_change_taken_as_resolved": "0.65 eV"}}, "failed": {"barrier for electrons": "an error in a change of 1.63 eV, against a bar of 0.50 and 1.60 for predicting no change"}}, "known_limit": "Against 12 measured cases on GaN and SiC, ten of this method's conduction edges were within about 0.8 eV, as often high as low. MgO's was about 3 eV too low, and that of an oxide of Al and Ti 1.5 eV too high. So a change in the barrier for electrons between insulators was no better than predicting none.", "caveats": ["By our own rule, a cell is partly crystallised if its cations' strongest Bragg peak is over half a perfect crystal's. Glassy ones have 0.15 to 0.4 of it, and some lie between.", "The hybrid's gaps of these glasses can miss those of real films by about 2 eV either way. Silica's is 9.9 eV against a measured 8.9 (Afanas'ev and Stesmans, 2000), and MgO's barriers on GaN are 2.3 eV for holes and 0.1 for electrons, against a measured 1.2 and 2.8 (Supardan and colleagues, 2019)."], "quench_ps": 13.8, "partly_crystallised": false, "density_g_cm3": 1.647, "optical_permittivity_zz": 1.86, "gap_ev": {"r2scan": 5.609, "hse06": 6.645, "dielectric_dependent_pbe0": 10.27, "dielectric_dependent_pbe0_with_vibrations": 9.626}, "cations": {"P": {"anions_around": 3.958, "median_bond_angstrom": 1.571}, "Si": {"anions_around": 4.0, "median_bond_angstrom": 1.625}}, "largest_force_left_ev_angstrom": 0.046, "structure_from_learned_potential": {"lattice_angstrom": [[12.892, 0.0, 0.0], [0.0, 12.892, 0.0], [0.0, 0.0, 12.892]], "sites_fractional": [["P", 0.3513, 0.8213, 0.6185], ["O", 0.1589, 0.0181, 0.9992], ["O", 0.4651, 0.2807, 0.3904], ["P", 0.1573, 0.29, 0.6573], ["O", 0.3359, 0.7329, 0.5361], ["O", 0.0569, 0.0791, 0.1518], ["O", 0.1604, 0.3038, 0.7804], ["O", 0.6297, 0.2236, 0.5109], ["O", 0.3844, 0.9182, 0.5499], ["O", 0.986, 0.8197, 0.2764], ["O", 0.4174, 0.7978, 0.7055], ["O", 0.3445, 0.5918, 0.3963], ["O", 0.4569, 0.2693, 0.5913], ["O", 0.3423, 0.9997, 0.9252], ["O", 0.7009, 0.9674, 0.7621], ["P", 0.9776, 0.122, 0.8882], ["O", 0.0465, 0.5307, 0.4779], ["O", 0.8341, 0.1269, 0.2602], ["P", 0.3752, 0.2184, 0.6639], ["P", 0.3448, 0.5547, 0.2811], ["O", 0.1662, 0.685, 0.4298], ["P", 0.8817, 0.203, 0.7094], ["P", 0.8541, 0.6898, 0.7474], ["O", 0.6529, 0.4559, 0.372], ["O", 0.1833, 0.2854, 0.1414], ["O", 0.404, 0.2708, 0.7744], ["O", 0.5446, 0.3654, 0.2261], ["O", 0.8821, 0.3113, 0.3154], ["O", 0.9703, 0.6989, 0.7897], ["Si", 0.0496, 0.6396, 0.4183], ["Si", 0.4361, 0.3338, 0.2803], ["O", 0.2234, 0.1121, 0.2451], ["O", 0.3734, 0.249, 0.2125], ["O", 0.9476, 0.294, 0.7191], ["P", 0.7498, 0.4928, 0.4474], ["P", 0.6939, 0.8409, 0.7641], ["N", 0.1089, 0.3774, 0.5989], ["Si", 0.437, 0.0271, 0.588], ["O", 0.1253, 0.1754, 0.6379], ["N", 0.7165, 0.0361, 0.562], ["O", 0.06, 0.0898, 0.3522], ["Si", 0.5093, 0.2147, 0.4869], ["P", 0.5187, 0.2908, 0.8158], ["O", 0.5928, 0.2116, 0.785], ["O", 0.4706, 0.0948, 0.4851], ["P", 0.1892, 0.3797, 0.0641], ["P", 0.1336, 0.8715, 0.5855], ["Si", 0.7344, 0.1616, 0.5432], ["Si", 0.2713, 0.1969, 0.1663], ["O", 0.6948, 0.2568, 0.314], ["P", 0.8635, 0.4211, 0.2624], ["N", 0.0387, 0.8872, 0.0894], ["O", 0.0402, 0.6202, 0.2934], ["Si", 0.1129, 0.5031, 0.5817], ["P", 0.8084, 0.2106, 0.3304], ["P", 0.1255, 0.6342, 0.2121], ["O", 0.2996, 0.1395, 0.0576], ["P", 0.0745, 0.6854, 0.7237], ["O", 0.146, 0.937, 0.2497], ["N", 0.0554, 0.7723, 0.6235], ["O", 0.845, 0.5002, 0.3496], ["O", 0.2139, 0.3258, 0.955], ["O", 0.923, 0.532, 0.0078], ["O", 0.7911, 0.606, 0.7848], ["O", 0.0901, 0.9711, 0.6385], ["O", 0.5236, 0.3847, 0.8775], ["N", 0.9581, 0.4467, 0.1942], ["O", 0.0808, 0.5881, 0.1125], ["O", 0.8966, 0.879, 0.551], ["O", 0.3567, 0.4336, 0.2942], ["O", 0.0481, 0.0696, 0.8012], ["O", 0.9328, 0.1108, 0.6442], ["Si", 0.2686, 0.6401, 0.4858], ["O", 0.873, 0.1485, 0.8262], ["O", 0.9577, 0.7148, 0.457], ["O", 0.1689, 0.7022, 0.7817], ["O", 0.8131, 0.8059, 0.7678], ["O", 0.7342, 0.6002, 0.4788], ["O", 0.2783, 0.2866, 0.6346], ["O", 0.0602, 0.5748, 0.6745], ["O", 0.7562, 0.409, 0.2036], ["O", 0.7804, 0.403, 0.5108], ["O", 0.2215, 0.5722, 0.2502], ["O", 0.666, 0.8476, 0.6399], ["O", 0.8164, 0.1865, 0.4492], ["O", 0.2351, 0.8528, 0.651], ["O", 0.2676, 0.4566, 0.0874], ["O", 0.1441, 0.883, 0.4742], ["P", 0.9379, 0.7749, 0.5596], ["P", 0.2637, 0.0681, 0.9651], ["O", 0.2311, 0.5512, 0.5654], ["N", 0.0405, 0.2234, 0.9245], ["O", 0.5414, 0.9976, 0.6538], ["N", 0.3601, 0.1015, 0.6619], ["P", 0.0447, 0.0019, 0.0534], ["O", 0.8734, 0.6927, 0.6248], ["P", 0.1149, 0.0561, 0.2607], ["P", 0.1509, 0.2479, 0.8868], ["Si", 0.0502, 0.0802, 0.6756], ["P", 0.6594, 0.9728, 0.6424], ["N", 0.9589, 0.0426, 0.9776], ["O", 0.7752, 0.2123, 0.6572], ["O", 0.6265, 0.7887, 0.8359], ["O", 0.0754, 0.4126, 0.0434], ["P", 0.9914, 0.4952, 0.0885], ["O", 0.4149, 0.6062, 0.2108], ["O", 0.1515, 0.7496, 0.1929], ["Si", 0.6581, 0.3736, 0.2789], ["P", 0.0656, 0.8506, 0.2032], ["O", 0.2292, 0.1539, 0.8784]]}, "structure_after_r2scan": {"lattice_angstrom": [[13.188, -0.004, -0.868], [-0.004, 12.195, 0.561], [-0.868, 0.561, 14.025]], "sites_fractional": [["P", 0.3538, 0.8193, 0.6053], ["O", 0.158, 0.046, 0.0177], ["O", 0.4571, 0.306, 0.4073], ["P", 0.205, 0.2994, 0.6918], ["O", 0.3343, 0.7612, 0.5091], ["O", 0.0346, 0.0936, 0.1269], ["O", 0.1839, 0.3346, 0.7949], ["O", 0.6285, 0.2405, 0.5216], ["O", 0.3676, 0.9414, 0.5659], ["O", 0.9377, 0.8146, 0.2225], ["O", 0.4301, 0.7694, 0.6785], ["O", 0.3229, 0.599, 0.3987], ["O", 0.4607, 0.2949, 0.5964], ["O", 0.3298, 0.0165, 0.956], ["O", 0.7159, 0.9177, 0.7503], ["P", 0.9942, 0.1321, 0.8665], ["O", 0.0543, 0.5409, 0.4973], ["O", 0.769, 0.0945, 0.2776], ["P", 0.4209, 0.2329, 0.6864], ["P", 0.3069, 0.5728, 0.2906], ["O", 0.155, 0.7053, 0.4228], ["P", 0.9155, 0.2171, 0.6807], ["P", 0.8715, 0.6419, 0.7108], ["O", 0.6527, 0.4652, 0.3594], ["O", 0.1806, 0.2838, 0.1167], ["O", 0.4963, 0.2708, 0.7775], ["O", 0.5104, 0.3827, 0.2394], ["O", 0.8433, 0.2848, 0.3043], ["O", 0.9828, 0.655, 0.7665], ["Si", 0.0433, 0.65, 0.4248], ["Si", 0.4158, 0.3474, 0.2974], ["O", 0.2003, 0.105, 0.2346], ["O", 0.3498, 0.2524, 0.245], ["O", 0.9716, 0.3187, 0.6909], ["P", 0.7639, 0.4921, 0.4199], ["P", 0.7068, 0.7874, 0.7353], ["N", 0.1615, 0.376, 0.6075], ["Si", 0.446, 0.036, 0.6045], ["O", 0.1777, 0.1756, 0.6877], ["N", 0.7106, 0.0339, 0.5743], ["O", 0.0336, 0.1298, 0.3035], ["Si", 0.5069, 0.2383, 0.5051], ["P", 0.608, 0.2253, 0.8143], ["O", 0.6486, 0.1637, 0.7433], ["O", 0.4661, 0.1133, 0.5087], ["P", 0.158, 0.4025, 0.0662], ["P", 0.1367, 0.8761, 0.601], ["Si", 0.7314, 0.1636, 0.54], ["Si", 0.2633, 0.1963, 0.1766], ["O", 0.6574, 0.2513, 0.3174], ["P", 0.8298, 0.4036, 0.2496], ["N", 0.0396, 0.8932, 0.0796], ["O", 0.0142, 0.6164, 0.3135], ["Si", 0.1413, 0.5091, 0.5885], ["P", 0.7647, 0.1888, 0.3322], ["P", 0.0845, 0.6291, 0.2341], ["O", 0.3139, 0.1343, 0.0954], ["P", 0.0886, 0.6754, 0.7246], ["O", 0.0923, 0.9417, 0.2541], ["N", 0.0592, 0.7703, 0.6268], ["O", 0.8367, 0.4875, 0.3258], ["O", 0.1731, 0.3876, 0.9555], ["O", 0.8901, 0.5419, 0.0125], ["O", 0.818, 0.5411, 0.7292], ["O", 0.1261, 0.9653, 0.6743], ["O", 0.6451, 0.2553, 0.9095], ["N", 0.9122, 0.4205, 0.1817], ["O", 0.0308, 0.5853, 0.1435], ["O", 0.8915, 0.8796, 0.5519], ["O", 0.3368, 0.4491, 0.2984], ["O", 0.0729, 0.0707, 0.8115], ["O", 0.98, 0.1245, 0.6396], ["Si", 0.2647, 0.6595, 0.4751], ["O", 0.8992, 0.1563, 0.787], ["O", 0.9635, 0.7364, 0.4551], ["O", 0.1675, 0.7117, 0.7954], ["O", 0.8233, 0.7537, 0.7355], ["O", 0.7667, 0.607, 0.4407], ["O", 0.3264, 0.2999, 0.7091], ["O", 0.1049, 0.5638, 0.6819], ["O", 0.7143, 0.4063, 0.2013], ["O", 0.7956, 0.3947, 0.4855], ["O", 0.1819, 0.5609, 0.2729], ["O", 0.6665, 0.8225, 0.6224], ["O", 0.7889, 0.1696, 0.4435], ["O", 0.2437, 0.8231, 0.6416], ["O", 0.2231, 0.4891, 0.1024], ["O", 0.1204, 0.9186, 0.5007], ["P", 0.9429, 0.7749, 0.5542], ["P", 0.266, 0.0886, 0.9987], ["O", 0.2451, 0.5744, 0.5643], ["N", 0.0449, 0.244, 0.8974], ["O", 0.5496, 0.9714, 0.6529], ["N", 0.4018, 0.1102, 0.6842], ["P", 0.0427, 0.0155, 0.0412], ["O", 0.892, 0.669, 0.602], ["P", 0.0843, 0.0717, 0.2378], ["P", 0.1532, 0.2867, 0.8945], ["Si", 0.0885, 0.0827, 0.6983], ["P", 0.6628, 0.9521, 0.6404], ["N", 0.9647, 0.0534, 0.9515], ["O", 0.8095, 0.2165, 0.6252], ["O", 0.6492, 0.7151, 0.7938], ["O", 0.0406, 0.4121, 0.0642], ["P", 0.952, 0.4898, 0.0961], ["O", 0.3489, 0.6499, 0.2231], ["O", 0.1167, 0.7491, 0.2115], ["Si", 0.6307, 0.3797, 0.279], ["P", 0.0315, 0.8528, 0.1877], ["O", 0.2426, 0.2024, 0.9298]]}, "run_times": ["r²SCAN and HSE06 on the channel's crystal in our DFT code (4 atoms): 11 s on 16 vCPUs (Intel Xeon).", "melt, quench and vibrations of the glass with PET-MAD, 6 runs (110 atoms): 2,059 to 2,691 s each on 4 vCPUs (AMD EPYC).", "r²SCAN relaxation of the glass in our DFT code, with no result: 6,489 s on 16 vCPUs (Intel Xeon).", "r²SCAN relaxation of the glass in our DFT code, 5 runs (110 atoms): 301 to 938 s each on 16 vCPUs (Intel Xeon).", "levels of the glass in our DFT code, once with HSE06 and twice with dielectric-dependent PBE0, 5 runs (110 atoms): 314 to 472 s each on 16 vCPUs (Intel Xeon).", "melt and quench of the insulator on the channel with PET-MAD, 10 runs (296 atoms): 1,608 to 2,346 s each on 16 vCPUs (AMD EPYC).", "r²SCAN relaxation of the stack in our DFT code, 10 runs (386 atoms): 638 to 2,522 s each on 16 vCPUs (Intel Xeon)."]}